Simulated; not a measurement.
{"material": "amorphous Ba₀.₆Si₀.₄O₁.₂N₀.₁₃ on GaSb", "family": "amorphous insulators on silicon, germanium and other cubic channels", "design": {"channel": "GaSb", "host": "Ba", "guest": "Si", "share": 0.4, "nitrogen": 0.1}, "what": "one cell of amorphous Ba₀.₆Si₀.₄O₁.₂N₀.₁₃", "formula": "Ba27N6O54Si18", "method": "Quenched from the melt with the learned potential PET-MAD, which also gave the vibrations, and relaxed with its cell in r²SCAN (our DFT code). The gap with vibrations is from one snapshot, so its difference from the gap at rest is noisy. A gap is at Γ. It passes over one filled level for every 20 anions, and up to as many empty ones that are spread over fewer than ten atoms. The optical permittivity is from r²SCAN in VASP.", "check_against_measurements": {"summary": "This method failed its check, against internal photoemission from one group on 12 channels and photoemission from seven groups on silicon. Between channels, a change in the insulator's conduction edge over the channel's valence edge was 0.68 eV off (root mean square), where 0.5 was allowed and predicting no change gives 0.70. A change of insulator was 0.69 eV off for electrons, against 0.64, and 0.87 for holes, against 0.92. Without silica, both were about twice as far off as predicting no change. Against internal photoemission, the conduction edges of insulators other than silica lay 0.5 eV too low on silicon, on average, and 0.5 eV too high on germanium. Barriers for holes were 0.7 eV too high on average, and Al₂O₃'s and HfO₂'s on silicon 0.9 to 2.3 eV too high. Nine of the alloy channels weren't compared, SiGe among them. The channel's gap, which the barrier for electrons subtracts, is unchecked, as are the density, the permittivity and the bonds.", "properties": {}}, "caveats": ["By our own rule, a cell is partly crystallised if its cations' strongest Bragg peak is over half a perfect crystal's. Glassy ones have 0.15 to 0.4 of it, and some lie between.", "The hybrid's gaps of these glasses can miss those of real films by about 2 eV either way. Silica's is 9.9 eV against a measured 8.9 (Afanas'ev and Stesmans, 2000)."], "quench_ps": 13.8, "partly_crystallised": false, "density_g_cm3": 4.455, "optical_permittivity_zz": 3.051, "gap_ev": {"r2scan": 2.813, "hse06": 3.575, "dielectric_dependent_pbe0": 4.885, "dielectric_dependent_pbe0_with_vibrations": 5.038}, "cations": {"Ba": {"anions_around": 6.148, "median_bond_angstrom": 2.743}, "Si": {"anions_around": 4.0, "median_bond_angstrom": 1.65}}, "largest_force_left_ev_angstrom": 0.027, "structure_from_learned_potential": {"lattice_angstrom": [[12.512, 0.0, 0.0], [0.0, 12.512, 0.0], [0.0, 0.0, 12.512]], "sites_fractional": [["O", 0.8212, 0.0209, 0.1992], ["Ba", 0.379, 0.8261, 0.5269], ["Ba", 0.887, 0.1939, 0.7277], ["Si", 0.1023, 0.3345, 0.9311], ["Ba", 0.8167, 0.8574, 0.9121], ["O", 0.6609, 0.9098, 0.2867], ["N", 0.5978, 0.3053, 0.7779], ["Ba", 0.584, 0.127, 0.9263], ["Si", 0.7828, 0.8947, 0.2364], ["O", 0.0476, 0.9612, 0.9199], ["Ba", 0.4756, 0.4297, 0.5948], ["O", 0.2344, 0.1256, 0.1275], ["Si", 0.8767, 0.7453, 0.6268], ["Ba", 0.3733, 0.3446, 0.8545], ["O", 0.0071, 0.0787, 0.5956], ["O", 0.2205, 0.6406, 0.9657], ["O", 0.7763, 0.211, 0.1264], ["O", 0.1769, 0.7766, 0.6257], ["O", 0.5828, 0.8268, 0.5301], ["Ba", 0.851, 0.4746, 0.5822], ["O", 0.7913, 0.0556, 0.9856], ["O", 0.3173, 0.1171, 0.352], ["Ba", 0.5631, 0.8521, 0.1041], ["O", 0.6798, 0.4744, 0.8903], ["O", 0.4909, 0.9538, 0.911], ["O", 0.2697, 0.0845, 0.7412], ["O", 0.3098, 0.4422, 0.435], ["Si", 0.3914, 0.7132, 0.2432], ["O", 0.5875, 0.3612, 0.4094], ["O", 0.6236, 0.0609, 0.1166], ["O", 0.6638, 0.4893, 0.6713], ["Ba", 0.9449, 0.6963, 0.1876], ["Si", 0.2971, 0.2331, 0.0813], ["Si", 0.6533, 0.2671, 0.4683], ["O", 0.4401, 0.5222, 0.8049], ["O", 0.0175, 0.1305, 0.3887], ["O", 0.4788, 0.1338, 0.7261], ["O", 0.6048, 0.7775, 0.8855], ["Si", 0.2846, 0.7439, 0.0102], ["O", 0.5761, 0.2309, 0.5699], ["Ba", 0.2355, 0.9483, 0.2396], ["Si", 0.048, 0.1666, 0.5094], ["O", 0.0629, 0.427, 0.0223], ["O", 0.3664, 0.0812, 0.5549], ["N", 0.4001, 0.7649, 0.9504], ["O", 0.0677, 0.5055, 0.2227], ["Si", 0.2925, 0.5757, 0.4489], ["Ba", 0.1697, 0.4, 0.6121], ["O", 0.998, 0.7646, 0.9904], ["Si", 0.6842, 0.412, 0.7754], ["Ba", 0.2975, 0.0262, 0.9295], ["Ba", 0.6691, 0.7283, 0.3891], ["O", 0.9882, 0.7102, 0.5614], ["O", 0.446, 0.8155, 0.7429], ["Ba", 0.2385, 0.5251, 0.1349], ["Si", 0.0712, 0.8698, 0.01], ["O", 0.1827, 0.1726, 0.5085], ["Ba", 0.5224, 0.0756, 0.2931], ["O", 0.0003, 0.257, 0.9111], ["O", 0.1459, 0.3999, 0.8299], ["Ba", 0.1865, 0.2913, 0.3142], ["Si", 0.4837, 0.8317, 0.8659], ["O", 0.6894, 0.1144, 0.7105], ["N", 0.8593, 0.828, 0.3231], ["O", 0.0597, 0.9131, 0.1314], ["Ba", 0.1101, 0.9477, 0.711], ["Ba", 0.8547, 0.2319, 0.3196], ["O", 0.3768, 0.6113, 0.5484], ["N", 0.1645, 0.5979, 0.4858], ["Ba", 0.0204, 0.5931, 0.8706], ["O", 0.7711, 0.3042, 0.5051], ["O", 0.771, 0.8285, 0.1205], ["Ba", 0.9985, 0.9047, 0.4461], ["Ba", 0.3043, 0.6557, 0.763], ["Si", 0.5927, 0.1996, 0.6958], ["Ba", 0.4598, 0.4466, 0.2844], ["Ba", 0.6995, 0.9812, 0.5421], ["Ba", 0.6176, 0.6911, 0.6897], ["O", 0.8862, 0.4863, 0.1198], ["O", 0.7838, 0.6798, 0.562], ["O", 0.2157, 0.9643, 0.4566], ["Si", 0.3581, 0.146, 0.6704], ["Ba", 0.8158, 0.3536, 0.9864], ["O", 0.2025, 0.8472, 0.9953], ["O", 0.8682, 0.8752, 0.6143], ["Ba", 0.5367, 0.5879, 0.9675], ["O", 0.8768, 0.7119, 0.7525], ["N", 0.3267, 0.3356, 0.1608], ["O", 0.4932, 0.6548, 0.1823], ["O", 0.0098, 0.2854, 0.5454], ["Ba", 0.0091, 0.1162, 0.0742], ["Si", 0.9995, 0.4296, 0.1452], ["O", 0.3381, 0.2736, 0.6609], ["O", 0.3961, 0.1906, 0.0045], ["O", 0.2973, 0.734, 0.1429], ["Si", 0.2694, 0.0813, 0.4654], ["O", 0.2028, 0.2673, 0.9835], ["O", 0.4179, 0.837, 0.2777], ["Si", 0.7507, 0.0861, 0.1059], ["Si", 0.113, 0.6678, 0.5867], ["O", 0.6668, 0.1575, 0.3983], ["O", 0.0007, 0.3062, 0.1844], ["O", 0.8126, 0.3756, 0.7643], ["O", 0.1014, 0.5879, 0.6911], ["N", 0.3392, 0.6293, 0.3316]]}, "structure_after_r2scan": {"lattice_angstrom": [[12.664, 0.073, -0.078], [0.073, 12.043, -0.337], [-0.078, -0.337, 12.625]], "sites_fractional": [["O", 0.8113, 0.0351, 0.2022], ["Ba", 0.386, 0.8369, 0.5334], ["Ba", 0.8698, 0.2029, 0.7038], ["Si", 0.0747, 0.3206, 0.9335], ["Ba", 0.8113, 0.8624, 0.9132], ["O", 0.6644, 0.91, 0.2879], ["N", 0.6598, 0.293, 0.779], ["Ba", 0.5646, 0.153, 0.9391], ["Si", 0.7843, 0.9027, 0.2369], ["O", 0.0657, 0.9405, 0.9188], ["Ba", 0.4746, 0.4314, 0.6066], ["O", 0.2347, 0.1167, 0.1243], ["Si", 0.8788, 0.7521, 0.6242], ["Ba", 0.3212, 0.3785, 0.8769], ["O", 0.0023, 0.0898, 0.5752], ["O", 0.2979, 0.5904, 0.9857], ["O", 0.7389, 0.2305, 0.1455], ["O", 0.1629, 0.787, 0.6319], ["O", 0.5819, 0.825, 0.5153], ["Ba", 0.8511, 0.4842, 0.5572], ["O", 0.7816, 0.0738, 0.9965], ["O", 0.3173, 0.1254, 0.3613], ["Ba", 0.5654, 0.8505, 0.1054], ["O", 0.7052, 0.4901, 0.8833], ["O", 0.4987, 0.9655, 0.9148], ["O", 0.2872, 0.0819, 0.7518], ["O", 0.3156, 0.4444, 0.4286], ["Si", 0.3988, 0.723, 0.256], ["O", 0.6011, 0.3681, 0.4191], ["O", 0.6108, 0.06, 0.1209], ["O", 0.6698, 0.4914, 0.6672], ["Ba", 0.9332, 0.6958, 0.1729], ["Si", 0.2813, 0.2334, 0.0799], ["Si", 0.658, 0.2661, 0.477], ["O", 0.4375, 0.52, 0.7927], ["O", 0.0363, 0.1207, 0.3696], ["O", 0.4912, 0.1493, 0.733], ["O", 0.6106, 0.7784, 0.8856], ["Si", 0.3099, 0.7223, 0.0147], ["O", 0.5798, 0.2375, 0.5762], ["Ba", 0.2319, 0.95, 0.247], ["Si", 0.0506, 0.1706, 0.4908], ["O", 0.024, 0.4212, 0.0169], ["O", 0.37, 0.0936, 0.5627], ["N", 0.4093, 0.7766, 0.9531], ["O", 0.0474, 0.5065, 0.2201], ["Si", 0.2952, 0.5816, 0.4533], ["Ba", 0.1717, 0.3967, 0.6077], ["O", 0.9887, 0.744, 0.9745], ["Si", 0.7135, 0.4227, 0.7675], ["Ba", 0.2957, 0.004, 0.9334], ["Ba", 0.6631, 0.7188, 0.3714], ["O", 0.9833, 0.6874, 0.5686], ["O", 0.4518, 0.8187, 0.7468], ["Ba", 0.2269, 0.5366, 0.1674], ["Si", 0.0785, 0.8376, 0.9976], ["O", 0.1821, 0.1814, 0.5146], ["Ba", 0.5169, 0.0681, 0.3072], ["O", 0.9833, 0.23, 0.9085], ["O", 0.1169, 0.3822, 0.8324], ["Ba", 0.179, 0.2935, 0.3136], ["Si", 0.4929, 0.8375, 0.8685], ["O", 0.6918, 0.0887, 0.6843], ["N", 0.8667, 0.8422, 0.3203], ["O", 0.0742, 0.8838, 0.1208], ["Ba", 0.1014, 0.9705, 0.7111], ["Ba", 0.8536, 0.2298, 0.322], ["O", 0.375, 0.6185, 0.5556], ["N", 0.1672, 0.5989, 0.4888], ["Ba", 0.9749, 0.5655, 0.8429], ["O", 0.7768, 0.2931, 0.5196], ["O", 0.7722, 0.8331, 0.1185], ["Ba", 0.0176, 0.8882, 0.4471], ["Ba", 0.3034, 0.6704, 0.764], ["Si", 0.6104, 0.1925, 0.694], ["Ba", 0.4643, 0.4404, 0.2883], ["Ba", 0.7263, 0.9654, 0.5142], ["Ba", 0.626, 0.703, 0.6799], ["O", 0.8601, 0.4753, 0.1336], ["O", 0.7838, 0.7049, 0.5459], ["O", 0.2234, 0.9674, 0.4617], ["Si", 0.3674, 0.1535, 0.6852], ["Ba", 0.8041, 0.3307, 0.986], ["O", 0.1998, 0.786, 0.975], ["O", 0.8994, 0.8845, 0.6208], ["Ba", 0.5379, 0.5791, 0.9515], ["O", 0.855, 0.7153, 0.7433], ["N", 0.3135, 0.3393, 0.1645], ["O", 0.504, 0.6592, 0.2059], ["O", 0.0109, 0.2994, 0.5074], ["Ba", 0.0093, 0.0977, 0.0743], ["Si", 0.9775, 0.4237, 0.1449], ["O", 0.3363, 0.2842, 0.6829], ["O", 0.3716, 0.2, 0.9902], ["O", 0.3144, 0.7422, 0.1469], ["Si", 0.2738, 0.0898, 0.4734], ["O", 0.1742, 0.2644, 0.9973], ["O", 0.4215, 0.854, 0.2897], ["Si", 0.733, 0.0988, 0.1149], ["Si", 0.1122, 0.6661, 0.5937], ["O", 0.6691, 0.1517, 0.4031], ["O", 0.9881, 0.296, 0.179], ["O", 0.8444, 0.4104, 0.7475], ["O", 0.112, 0.5877, 0.6973], ["N", 0.3372, 0.6453, 0.3411]]}, "run_times": ["r²SCAN and HSE06 on the channel's crystal in our DFT code (8 atoms): 64 s on 16 vCPUs (AMD EPYC).", "melt, quench and vibrations of the glass with PET-MAD, 6 runs (105 atoms): 956 to 3,351 s each on 4 vCPUs (AMD EPYC, Intel Xeon).", "r²SCAN relaxation of the glass in our DFT code, 6 runs (105 atoms): 312 to 780 s each on 16 vCPUs (Intel Xeon).", "levels of the glass in our DFT code, once with HSE06 and twice with dielectric-dependent PBE0, 6 runs (105 atoms): 253 to 724 s each on 16 vCPUs (AMD EPYC, Intel Xeon).", "melt and quench of the insulator on the channel with PET-MAD, 10 runs (251 atoms): 572 to 1,779 s each on 16 vCPUs (AMD EPYC, Intel Xeon).", "r²SCAN relaxation of the stack in our DFT code, 10 runs (251 atoms): 363 to 861 s each on 16 vCPUs (AMD EPYC, Intel Xeon)."]}